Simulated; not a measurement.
{"formula": "Ba3GeO5", "space_group": "R3m", "property": "lattice thermal conductivity", "of": {"temperature_K": 300}, "method": {"name": "harmonic phonons by finite displacements in r²SCAN", "program": "Our DFT code for the forces and phonopy 4.13 for the interpolation, with our own scripts for the force constants and sums", "known_error": "In our tests of r²SCAN, 11 of 136 crystals with a measured structure had an imaginary mode, and in 7 crystals whose lowest mode was at 20i to 73i cm⁻¹, VASP's lay within 9 cm⁻¹ of it."}, "notes": ["Wavevectors q are in the reciprocal axes of the conventional cell.", "The remaining notes are on the crystal's structure and ground state.", "The gap in r²SCAN is typically 20 to 30% too narrow, by our tests."], "caution": "Some of these results are doubtful; see the notes after them.", "values": {"conductivity_W_per_m_K": null}, "structure": {"cell": {"a": 7.97, "c": 28.651}, "sites": [["Ba", "9b", 0.1569, 0.8431, 0], ["Ba", "9b", 0.1709, 0.8291, 0.7739], ["Ba", "9b", 0.1718, 0.8282, 0.5516], ["Ge", "3a", 0, 0, 0.226], ["Ge", "3a", 0, 0, 0.443], ["Ge", "3a", 0, 0, 0.6618], ["O", "3a", 0, 0, 0.0584], ["O", "3a", 0, 0, 0.288], ["O", "3a", 0, 0, 0.5042], ["O", "3a", 0, 0, 0.6004], ["O", "3a", 0, 0, 0.8185], ["O", "3a", 0, 0, 0.9421], ["O", "9b", 0.1208, 0.8792, 0.6819], ["O", "9b", 0.2122, 0.7878, 0.0898], ["O", "9b", 0.2125, 0.7875, 0.872]], "relaxed_in": "r²SCAN", "starting_structure": "a calculated one from the Materials Project"}, "ground_state": {"method": "r²SCAN", "program": "our DFT code", "energy_above_hull_meV_per_atom": 60, "magnetic_order": "none"}, "notes_on_the_results": {"notes": ["No conductivity was calculated, since the Boltzmann equation needs every phonon to be real.", "There are imaginary modes at 4 of the 4 wavevectors that were calculated. The lowest calculated mode is 47i cm⁻¹ at q = (0, 0, 3/2). It has 71% of its kinetic energy on Ba and 29% on O, and moves the atoms mostly perpendicular to c. O moves furthest. So the crystal would distort at 0 K, unless zero-point motion prevents it. Heat can make such a structure stable, which harmonic phonons can't show.", "The remaining notes are on the crystal's structure and ground state.", "The crystal lies 60 meV per atom above another structure of this formula, one from the Materials Project in space group P4/ncc."]}, "run_times": {"this_property": ["Our DFT code, r²SCAN single point (27 atoms, 32 k-points): 28 s on 4 vCPUs (AMD EPYC).", "Our DFT code, r²SCAN single point, 159 runs: from 11 s (27 atoms, 32 k-points) to 43 s (54 atoms, 16 k-points) on 16 vCPUs (AMD EPYC), summing to 59 min.", "Our DFT code, r²SCAN DFPT permittivity and Born charges with their ground state (27 atoms, 25 k-points, further k-points of its own for the field's response): 21 s on 16 vCPUs (AMD EPYC).", "phonopy, phonon spectrum and thermal properties from given force constants (27 atoms): 15 s on 4 vCPUs (Intel Xeon).", "phonopy, phonon density of states from given force constants (27 atoms): 5 s on 4 vCPUs (Intel Xeon).", "Together these used 16 vCPU-hours."]}}